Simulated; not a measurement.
{"formula": "Y2Rh3CuGa4", "space_group": "P-4m2", "property": "orbital make-up of the electronic states", "method": {"name": "r²SCAN, with Löwdin's projections of the states", "program": "our DFT code", "known_error": "In our tests on 61 crystals, our DFT code and VASP agreed within 0.05 eV on a centre and 1 point on a share nine times in ten, but another choice of orbitals often changes a share by 10 to 60% of itself, and typically moves a centre by 0.1 eV, or by 0.3 for an early metal's d and 0.7 for a metal's p."}, "notes": ["Our DFT code projects the states on free atoms' orbitals, made orthogonal by Löwdin's method, and our own script averages over energy, so counts and shares are approximate.", "A shell's centre is the mean energy of the middle 80% of its filled states, over all its element's atoms, and its marks are the means around their 10% and 90% points. Its count includes its share of the bonds, so a formally empty shell has one too.", "Energies are from the Fermi level, and states are counted down to −12 eV, or −17 for Y 4d, Ga 4s and Ga 4p. A shell may have gaps between its marks, so its centre is a mean and needn't be a level. Weight in a distant band can pull a mark far out, and the centre too.", "Densities of states are of both spins, and are converged to about 5%, except beside narrow peaks and in dips. Those at the Fermi level are averaged over about 0.1 eV, so beside a steep edge they take in its tail.", "The rest of the states lies in shells that aren't named, such as most elements' outer s, or in no orbital, as between the atoms. Most metals' empty p shells aren't projected on, so their neighbours' counts and shares take in part of that weight.", "The d shell of Y is wide enough to take in part of the neighbours' states, so its weight in the filled states and at the Fermi level can be too high."], "structure": {"cell": {"a": 3.991, "c": 10.96}, "sites": [["Y", "2g", 0, 0.5, 0.2562], ["Rh", "1a", 0, 0, 0], ["Rh", "2g", 0, 0.5, 0.6405], ["Cu", "1b", 0.5, 0.5, 0], ["Ga", "1c", 0.5, 0.5, 0.5], ["Ga", "1d", 0, 0, 0.5], ["Ga", "2g", 0, 0.5, 0.8678]], "relaxed_in": "r²SCAN", "starting_structure": "a calculated one from the Alexandria database"}, "values": {"filled_shells": {"Y 4d": {"electrons_per_atom": 1.9, "centre_eV": -2.69, "lower_mark_eV": -6.6, "upper_mark_eV": -0.3}, "Rh 4d": {"electrons_per_atom": 8.4, "centre_eV": -2.65, "lower_mark_eV": -4.4, "upper_mark_eV": -1.3}, "Cu 3d": {"electrons_per_atom": 9.7, "centre_eV": -3.39, "lower_mark_eV": -4.2, "upper_mark_eV": -2.4}, "Ga 4s": {"electrons_per_atom": 1.1, "centre_eV": -7.03, "lower_mark_eV": -9.1, "upper_mark_eV": -2.6}, "Ga 4p": {"electrons_per_atom": 2.2, "centre_eV": -3.22, "lower_mark_eV": -6.6, "upper_mark_eV": -0.6}}, "states_at_the_fermi_level_per_eV_per_atom": 0.6, "mean_states_per_eV_per_atom_in_ranges_from_the_fermi_level": {"−1.5 to 0 eV": 0.49, "−0.3 to 0 eV": 0.54, "0 to 0.3 eV": 0.61, "0 to 1.5 eV": 0.54}, "shares_at_the_fermi_level_percent": {"Ga 4p": 31, "Rh 4d": 29, "Y 4d": 25, "Ga 4s": 4, "Cu 3d": 3, "the rest": 8}, "states_at_the_fermi_level_per_eV_per_atom_of_its_element": {"Y 4d": 0.75, "Rh 4d": 0.59, "Cu 3d": 0.18, "Ga 4s": 0.061, "Ga 4p": 0.46}}, "ground_state": {"method": "r²SCAN", "program": "our DFT code", "energy_above_hull_meV_per_atom": 62, "magnetic_order": "none"}, "notes_on_the_results": {"notes": ["Within 1.5 eV of the Fermi level the density of states, per eV and atom and averaged over about 0.1 eV, is highest (0.67) at the lower end of that range. Within 1.5 eV of the Fermi level it is lowest (0.34) at the upper end of that range."]}, "run_times": {"this_property": ["Our DFT code, r²SCAN single point with density of states (10 atoms, 324 k-points, 1,734-point k-mesh for the density of states): 45 s on 16 vCPUs (Intel Xeon)."]}}